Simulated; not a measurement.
{"formula": "Tc", "space_group": "P6_3/mmc", "property": "relaxed structure and ground state", "method": {"name": "OFR2", "program": "VASP 6.6.1", "in_general": "The crystal is relaxed with density functional theory in VASP, a plane-wave PAW code, using OFR2, a meta-GGA functional that takes the density's Laplacian in place of the orbitals' kinetic energy, with spin. DFT starts from a learned potential's guess (PET-MAD or PET-OMat) where that lies near the starting structure, and from the starting structure too where the guess goes far. A few collinear magnetic orders are tried wherever a moment survives, and the relaxation keeps the starting symmetry unless such an order lowers it. All this is at 0 K, for perfectly ordered crystals, without zero-point energy, spin–orbit coupling, a Hubbard U or long-range dispersion forces. VASP gives the energies, forces and stresses, and our own optimiser moves the atoms and the cell, with the stress corrected for the finite cutoff. In our tests 14 of 17 magnets with up to four atoms gave a result, for 4 to 38 core-hours each, and most larger ones hadn't after three hours on 16 CPUs. Its stress missed its energy's slope by enough to move the volumes of elemental H, Mn and Fe by 4 to 5%, and its forces on Zr were noisy by up to 0.08 eV/Å. Two elements that it doesn't take here converged in it to energies that seem too low by over 0.1 eV per atom, and a compound could do the same."}, "notes": ["Technetium has no stable isotope, so this crystal is radioactive."], "values": {"volume_Å3_per_atom": 14.07, "density_g_per_cm3": 11.55, "formation_energy_eV_per_atom": 0.0, "band_gap_eV": 0.0, "magnetic_order": "none"}, "structure": {"cell": {"a": 2.728, "c": 4.368}, "sites": [["Tc", "2c", "1/3", "2/3", 0.25]], "relaxed_in": "OFR2", "starting_structure": "a measured one from the Crystallography Open Database", "before_relaxation": {"space_group": "P6_3/mmc", "cell": {"a": 2.74, "c": 4.398}, "sites": [["Tc", "2c", "1/3", "2/3", 0.25]]}}, "measured": ["Measured at an unlisted temperature: a = 2.740 Å and c = 4.398 Å (Trzebiatowski and Rudzinski, Journal of the Less-Common Metals 6, 244, 1964; COD 1541062). The relaxed volume is 1.6% smaller."], "notes_on_the_results": {"notes": ["Relaxed Tc: space group P6_3/mmc, 2 atoms in the primitive cell, 14.07 Å³ per atom, 11.55 g/cm³", "Neighbours: Tc has 12 Tc (6 at 2.69 and 6 at 2.73 Å) [anticuboctahedron].", "Formation energy: 0.000 eV per atom, from hcp Tc (space group P6_3/mmc).", "Magnetism: no moments. No lower state came from starting with parallel or opposed spins.", "Band gap (OFR2): none, so it is a metal. The density of states at the Fermi level, averaged over about 0.1 eV, is 0.93 per eV per atom."]}, "run_times": {"this_calculation": ["VASP, OFR2 single point, 6 runs (light settings): from 22 s (2 atoms, 1,764 k-points) to 3.6 min (4 atoms, 882 k-points, spin-polarised) on 4 vCPUs, summing to 8.0 min.", "The learned potential PET-OMat, finite-difference Hessian to precondition DFT's relaxation, 2 runs (2 atoms): 10 to 11 s each on 4 vCPUs (AMD EPYC).", "VASP, OFR2 relaxation (2 atoms, 2,025 k-points, 4 steps): 2.3 min on 4 vCPUs (AMD EPYC).", "VASP, OFR2 relaxation (2 atoms, 4,332 k-points, 3 steps): 1.9 min on 16 vCPUs (AMD EPYC).", "VASP, OFR2 single point with band energies (2 atoms, 1,764 k-points, bands at 300 k-points): 72 s on 4 vCPUs (AMD EPYC).", "Together these used 77 vCPU-minutes."]}}